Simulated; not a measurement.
{"formula": "K4OBr2", "space_group": "I4/mmm", "property": "band gap under pressure", "method": {"name": "r²SCAN+rVV10, from cells of slightly less and more volume with the shape and atoms relaxed, at 0 K", "program": "dft", "known_error": "In our tests of r²SCAN on nine mostly stiff crystals without moments, the gap's dE/d ln V was on average 1.0 eV from the measured one and its dE/dP 7 meV per GPa, though a soft crystal's error per GPa can be many times that."}, "notes": ["The remaining notes are on the crystal's structure and ground state.", "The gap in r²SCAN+rVV10 is typically 20 to 30% too narrow, by our tests."], "caution": "Some of these results are doubtful; see the notes after them.", "structure": {"cell": {"a": 5.092, "c": 16.386}, "sites": [["K", "4c", 0, 0.5, 0], ["K", "4e", 0, 0, 0.1551], ["O", "2a", 0, 0, 0], ["Br", "4e", 0, 0, 0.356]], "relaxed_in": "r²SCAN+rVV10", "starting_structure": "a measured one from the Crystallography Open Database"}, "values": {"gap_slope_with_pressure_meV_per_GPa": 19.4, "gap_slope_with_log_volume_eV": -0.39, "least_direct_gap_slope_with_log_volume_eV": -0.39, "hydrostatic_bulk_modulus_GPa": 19.9}, "ground_state": {"method": "r²SCAN+rVV10", "program": "dft", "energy_above_hull_meV_per_atom": 2, "band_gap_eV": 1.31, "magnetic_order": "none"}, "notes_on_the_results": {"notes": ["With 2% less and more volume (steps of 0.02 in ln V), and the shape and atoms relaxed, the pressure changes by +0.42 and −0.38 GPa, which is a bulk modulus of 19.9 GPa. Each 1% of volume changes a by 0.34% and c by 0.31%.", "The r²SCAN+rVV10 gap changes by +8 meV when squeezed and by −8 meV when stretched, so dE/d ln V is −0.39 eV and dE/dP is 19.4 meV per GPa.", "The gap stays direct, so the least direct gap has nearly the same slope.", "A slope of under 1 eV in the volume is within the method's error, so even its sign is unsure."]}, "run_times": {"this_property": ["r²SCAN+rVV10 relaxation in a fixed cell, 5 runs (7 atoms, 200 k-points): from 7 s (1 step) to 11 s (3 steps) on 16 vCPUs (AMD EPYC), summing to 47 s.", "r²SCAN+rVV10 single point with band energies, 3 runs (7 atoms, 75 k-points, bands at 29 k-points): 9 to 10 s each on 4 vCPUs (AMD EPYC), summing to 28 s.", "Together these used 14 vCPU-minutes."]}}